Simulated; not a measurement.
{"formula": "Zr2Ni2In", "space_group": "P4/mbm", "property": "relaxed structure and formation energy", "method": {"name": "r²SCAN", "program": "dft", "known_error": "On alloys and other crystals with few anions or none in our tests, it missed measured formation enthalpies by 0.05 eV per atom and volumes by 1.5% on average."}, "notes": ["A learned potential took the relaxation's first steps, and DFT finished it. No distortion of lower symmetry was looked for, except any that an order of spins or orbitals brings, so the crystal may be unstable against one.", "The hull is built from a list of measured and predicted phases of these elements, in the same method. Most of those were relaxed by a learned potential and then loosely by DFT, which in a few left the potential's cell as it was.", "In our tests the cohesive energies of 22 transition metals missed by 0.4 eV per atom on average, and a compound carries its elements' errors in proportion.", "The states at the Fermi level are averaged over about 0.1 eV.", "The formation energy is relative to ω-Zr (lower in r²SCAN than its usual form), ferromagnetic fcc Ni and tetragonal In."], "structure": {"cell": {"a": 7.178, "c": 3.323}, "sites": [["Zr", "4g", 0.1678, 0.6678, 0], ["Ni", "4h", 0.3752, 0.8752, 0.5], ["In", "2b", 0, 0, 0.5]], "relaxed_in": "r²SCAN", "before_relaxation": {"source": "a calculated one from the Materials Project", "space_group": "P4/mbm", "cell": {"a": 7.184, "c": 3.318}, "sites": [["Zr", "4g", 0.1676, 0.6676, 0], ["Ni", "4h", 0.3752, 0.8752, 0.5], ["In", "2b", 0, 0, 0.5]]}}, "values": {"formation_energy_eV_per_atom": -0.546, "energy_above_hull_meV_per_atom": 0, "cohesive_energy_eV_per_atom": 5.16, "band_gap_eV": 0.0, "states_at_fermi_level_per_eV_per_atom": 0.56, "unenhanced_sommerfeld_coefficient_mJ_per_K2_per_mol_of_atoms": 1.32, "density_g_per_cm3": 8.04, "volume_Å3_per_atom": 17.12, "magnetic_order": "none", "dimensions_of_bonding": 3, "is_polar": false, "nearest_neighbours_Å": {"Ni–Ni": 2.53, "Zr–Ni": 2.68, "Ni–In": 2.84}, "neighbours": {"Zr": "6 Ni (2 at 2.68 and 4 at 2.70 Å), 4 In at 3.15 Å and 3 Zr (2 at 3.32 and 1 at 3.41 Å)", "Ni": "1 Ni at 2.53 Å, 6 Zr (2 at 2.68 and 4 at 2.70 Å) and 2 In at 2.84 Å", "In": "4 Ni at 2.84 Å, 8 Zr at 3.15 Å and 2 In at 3.32 Å"}, "lowest_mixture_of_other_formulas": [{"formula": "ZrNiIn", "space_group": "Pmma", "share_of_atoms": 0.6, "formation_energy_eV_per_atom": -0.497, "structure_is_from": "Alexandria"}, {"formula": "ZrNi", "space_group": "Cmcm", "share_of_atoms": 0.4, "formation_energy_eV_per_atom": -0.456, "structure_is_from": "the Materials Project"}], "energy_above_that_mixture_meV_per_atom": -65}, "notes_on_the_results": {"notes": ["Another structure of this formula, one from the Materials Project in space group P4_2/mnm, lies 1 meV per atom below the crystal, which counts as a tie, and has nearly the same volume.", "The relaxed crystal is itself among the listed phases, one from the Materials Project, and the Materials Project or the COD lists a sample in its space group.", "No lower state came from starting with parallel or opposed spins."]}, "run_times": {"relaxation_and_ground_state": ["r²SCAN single point, 9 runs: from 6 s (10 atoms, 192 k-points, light settings) to 2.4 min (20 atoms, 96 k-points, spin-polarised, light settings) on 4 vCPUs, summing to 8.4 min.", "r²SCAN single point (10 atoms, 192 k-points, spin-polarised, light settings): 3 s on one H100 GPU.", "r²SCAN single point (20 atoms, 96 k-points, spin-polarised, light settings): 38 s on 16 vCPUs (AMD EPYC).", "r²SCAN relaxation (10 atoms, 216 k-points, 5 steps): 64 s on 4 vCPUs (Intel Xeon 6975P-C).", "r²SCAN relaxation (10 atoms, 500 k-points, 4 steps): 26 s on 16 vCPUs (AMD EPYC).", "r²SCAN single point with band energies (10 atoms, 252 k-points, bands at 148 k-points): 15 s on 16 vCPUs (AMD EPYC).", "Together these used 59 vCPU-minutes and 3 s of an H100."]}}